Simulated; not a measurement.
{"formula": "C14H12CdN8S2", "space_group": "P-1", "property": "electric field gradients and quadrupole couplings", "method": {"name": "r²SCAN+rVV10", "program": "dft", "known_error": "In our tests on 74 crystals, 83 quadrupole couplings of various elements lay typically 10% from the measured ones, and within 25% four times in five, though small ones can be far off."}, "notes": ["The gradients are for atoms at rest. Vzz is the tensor's principal value of largest size. A coupling is the size of eQVzz/h, for the isotope's tabulated quadrupole moment Q (Stone, IAEA, INDC(NDS)-0833, 2021). A site's number counts its element's sites in the structure's order.", "Our tests had no ²H, and no ¹⁴N in a molecule. Where water or a CH₃, NH₃ or NH₄ group turns, a measured coupling is an average, and can be far smaller.", "The remaining notes are on the crystal's structure and ground state.", "The gap in r²SCAN+rVV10 is typically 20 to 30% too narrow, by our tests."], "caution": "Some of these results are doubtful; see the notes after them.", "structure": {"cell": {"a": 5.959, "b": 7.328, "c": 10.306, "alpha": 70.77, "beta": 81.74, "gamma": 84.43}, "sites": [["Cd", "1a", 0, 0, 0], ["C", "2i", 0.1018, 0.2002, 0.3646], ["C", "2i", 0.1175, 0.1133, 0.2612], ["C", "2i", 0.2196, 0.7328, 0.8048], ["C", "2i", 0.2319, 0.6452, 0.703], ["C", "2i", 0.2733, 0.2885, 0.5461], ["C", "2i", 0.2771, 0.162, 0.4589], ["C", "2i", 0.5009, 0.2249, 0.8837], ["N", "2i", 0.0433, 0.8532, 0.8223], ["N", "2i", 0.0735, 0.6778, 0.6187], ["N", "2i", 0.319, 0.1648, 0.9096], ["N", "2i", 0.4196, 0.0179, 0.4554], ["H", "2i", 0.1236, 0.2634, 0.6236], ["H", "2i", 0.2607, 0.016, 0.2471], ["H", "2i", 0.252, 0.4403, 0.4834], ["H", "2i", 0.35, 0.7057, 0.8732], ["H", "2i", 0.375, 0.5472, 0.6893], ["H", "2i", 0.4258, 0.2608, 0.5976], ["S", "2i", 0.2485, 0.6853, 0.1584]], "relaxed_in": "r²SCAN+rVV10", "starting_structure": "a measured one from the Crystallography Open Database"}, "values": {"sites": {"Cd": {"Vzz_1e21_V_per_m2": 9.21, "asymmetry": 0.41}, "C1": {"Vzz_1e21_V_per_m2": 2.68, "asymmetry": 0.44}, "C2": {"Vzz_1e21_V_per_m2": 3.29, "asymmetry": 0.73}, "C3": {"Vzz_1e21_V_per_m2": 3.06, "asymmetry": 0.78}, "C4": {"Vzz_1e21_V_per_m2": 3.14, "asymmetry": 0.53}, "C5": {"Vzz_1e21_V_per_m2": 1.04, "asymmetry": 0.91}, "C6": {"Vzz_1e21_V_per_m2": 3.63, "asymmetry": 0.04}, "C7": {"Vzz_1e21_V_per_m2": -3.23, "asymmetry": 0.01}, "N1": {"Vzz_1e21_V_per_m2": -8.0, "asymmetry": 0.42, "Vzz_axis": "at 59° to its shortest bond (to C)", "isotope": "14N", "quadrupole_coupling_size_MHz": 3.96, "highest_NQR_line_MHz": 3.39}, "N2": {"Vzz_1e21_V_per_m2": -10.8, "asymmetry": 0.47, "Vzz_axis": "at 58° to its shortest bond (to C)", "isotope": "14N", "quadrupole_coupling_size_MHz": 5.36, "highest_NQR_line_MHz": 4.65}, "N3": {"Vzz_1e21_V_per_m2": -3.27, "asymmetry": 0.19, "Vzz_axis": "towards a neighbouring C", "isotope": "14N", "quadrupole_coupling_size_MHz": 1.62, "highest_NQR_line_MHz": 1.29}, "N4": {"Vzz_1e21_V_per_m2": -10.3, "asymmetry": 0.1, "Vzz_axis": "at 45° to its shortest bond (to C)", "isotope": "14N", "quadrupole_coupling_size_MHz": 5.08, "highest_NQR_line_MHz": 3.94}, "H1": {"Vzz_1e21_V_per_m2": 2.76, "asymmetry": 0.04, "isotope": "2H", "quadrupole_coupling_size_MHz": 0.191, "highest_NQR_line_MHz": 0.145}, "H2": {"Vzz_1e21_V_per_m2": 2.79, "asymmetry": 0.06, "isotope": "2H", "quadrupole_coupling_size_MHz": 0.193, "highest_NQR_line_MHz": 0.147}, "H3": {"Vzz_1e21_V_per_m2": 2.75, "asymmetry": 0.04, "isotope": "2H", "quadrupole_coupling_size_MHz": 0.19, "highest_NQR_line_MHz": 0.144}, "H4": {"Vzz_1e21_V_per_m2": 2.79, "asymmetry": 0.08, "isotope": "2H", "quadrupole_coupling_size_MHz": 0.193, "highest_NQR_line_MHz": 0.148}, "H5": {"Vzz_1e21_V_per_m2": 2.79, "asymmetry": 0.07, "isotope": "2H", "quadrupole_coupling_size_MHz": 0.193, "highest_NQR_line_MHz": 0.148}, "H6": {"Vzz_1e21_V_per_m2": 2.83, "asymmetry": 0.02, "isotope": "2H", "quadrupole_coupling_size_MHz": 0.196, "highest_NQR_line_MHz": 0.148}, "S": {"Vzz_1e21_V_per_m2": 21.2, "asymmetry": 0.24, "isotope": "33S", "quadrupole_coupling_size_MHz": 35.6, "highest_NQR_line_MHz": 18.0}}}, "ground_state": {"method": "r²SCAN+rVV10", "program": "dft", "energy_above_hull_meV_per_atom": 273, "magnetic_order": "none"}, "notes_on_the_results": {"notes": ["By Löwdin's projections, N1's p orbital along the axis of Vzz holds 1.60 electrons, and the two across it 1.16 each on average; N2's p orbital along the axis of Vzz holds 1.62 electrons, and the two across it 1.11 each on average; N4's p orbital along the axis of Vzz holds 1.56 electrons, and the two across it 1.10 each on average. These counts move charge from anions to cations, so they compare only between sites with like neighbours, and to about 0.03 electron. In our tests such counts followed large changes of a gradient, but not always those of about 10%.", "Where the asymmetry is near 1, Vzz's sign and axis say little.", "The remaining notes are on the crystal's structure and ground state.", "Its volume ends 5% smaller than in the measured structure from which it began. The calculation leaves out thermal and zero-point expansion."]}, "run_times": {"this_property": ["r²SCAN+rVV10 single point with electric field gradients (37 atoms, 105 k-points): 19 s on 16 vCPUs (AMD EPYC).", "r²SCAN+rVV10 single point (37 atoms, 105 k-points): 41 s on 16 vCPUs (AMD EPYC).", "Together these used 16 vCPU-minutes."]}}